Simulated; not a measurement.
{"formula": "BaHgPa2O7", "space_group": "I-4m2", "property": "electric field gradients and quadrupole couplings", "method": {"name": "r²SCAN", "program": "dft", "known_error": "These runs use's own PAW data, which differ from the ground state's."}, "notes": ["The gradients are for atoms at rest. Vzz is the tensor's principal value of largest size. A coupling is the size of eQVzz/h, for the isotope's tabulated quadrupole moment Q (Stone, IAEA, INDC(NDS)-0833, 2021). A site's number counts its element's sites in the structure's order.", "Spin–orbit coupling is left out, which can move the gradients at and beside Hg and Pa. In our tests it moved some heavy elements' by next to nothing, and Bi's in Bi₂Se₃ by over half.", "We haven't compared a gradient at Hg with measurement, so the known error doesn't cover it.", "The remaining notes are on the crystal's structure and ground state.", "Few compounds of Pa have been made, so a missing competing phase is likelier than usual.", "Where empty 5f levels set the gap, that in r²SCAN can be far narrower than a hybrid functional's, and we haven't tested it against measurement.", "With spin–orbit coupling a gap in r²SCAN is usually too narrow, so it needn't be nearer the real one than the gap without."], "values": {"sites": {"Ba": {"Vzz_1e21_V_per_m2": -1.0, "asymmetry": 0.0, "isotope": "137Ba", "quadrupole_coupling_size_MHz": 5.71, "highest_NQR_line_MHz": 2.86}, "Hg": {"Vzz_1e21_V_per_m2": 33.8, "asymmetry": 0.0, "Vzz_axis": "along c", "isotope": "201Hg", "quadrupole_coupling_size_MHz": 317, "highest_NQR_line_MHz": 158}, "Pa": {"Vzz_1e21_V_per_m2": -3.53, "asymmetry": 0.12}, "O1": {"Vzz_1e21_V_per_m2": 1.53, "asymmetry": 0.0, "isotope": "17O", "quadrupole_coupling_size_MHz": 0.948, "highest_NQR_line_MHz": 0.285}, "O2": {"Vzz_1e21_V_per_m2": 9.72, "asymmetry": 0.38, "isotope": "17O", "quadrupole_coupling_size_MHz": 6.02, "highest_NQR_line_MHz": 1.76}, "O3": {"Vzz_1e21_V_per_m2": -0.58, "asymmetry": 0.14, "isotope": "17O", "quadrupole_coupling_size_MHz": 0.358, "highest_NQR_line_MHz": 0.107}, "O4": {"Vzz_1e21_V_per_m2": 0.79, "asymmetry": 0.46, "isotope": "17O", "quadrupole_coupling_size_MHz": 0.487, "highest_NQR_line_MHz": 0.141}}}, "structure": {"cell": {"a": 4.323, "c": 20.565}, "sites": [["Ba", "2a", 0, 0, 0], ["Hg", "2c", 0, 0.5, 0.25], ["Pa", "4e", 0, 0, 0.3908], ["O", "2b", 0, 0, 0.5], ["O", "4e", 0, 0, 0.2885], ["O", "4f", 0, 0.5, 0.095], ["O", "4f", 0, 0.5, 0.5925]], "relaxed_in": "r²SCAN", "starting_structure": "a calculated one from the Alexandria database"}, "ground_state": {"method": "r²SCAN", "program": "dft", "energy_above_hull_meV_per_atom": 112, "magnetic_order": "none"}, "run_times": {"this_property": ["r²SCAN single point with electric field gradients (11 atoms, 243 k-points): 38 s on 4 vCPUs (Intel Xeon)."]}}